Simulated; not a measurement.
{"formula": "Sc4OsCl4", "space_group": "C2/c", "property": "spin–orbit splittings at the band edges", "method": {"name": "r²SCAN with spin–orbit coupling", "program": "dft", "known_error": "In our tests on 11 semiconductors with no atom heavier than tellurium, r²SCAN's split-off energies were typically 5% under the measured ones (in Carrier and Wei, arXiv:cond-mat/0403409), while its gaps are usually too narrow, and its spin splittings have had only one test against measurement (Sakano et al., arXiv:1205.3005)."}, "notes": ["The bands, and so the gap, were made self-consistent with spin–orbit coupling, with no atom moved.", "The crystal has an inversion, which with time reversal keeps every level twofold, so no band's spins are split.", "Coordinates of k are in the reciprocal axes of the conventional cell.", "The remaining notes are on the crystal's structure and ground state.", "With spin–orbit coupling a gap in r²SCAN is usually too narrow, so it needn't be nearer the real one than the gap without."], "structure": {"cell": {"a": 11.408, "b": 11.266, "c": 6.147, "beta": 90.77}, "sites": [["Sc", "8f", 0.0774, 0.1822, 0.484], ["Sc", "8f", 0.1803, 0.0772, 0.0135], ["Os", "4e", 0, 0.9903, 0.25], ["Cl", "8f", 0.1205, 0.3025, 0.1011], ["Cl", "8f", 0.1944, 0.3867, 0.6022]], "relaxed_in": "r²SCAN", "starting_structure": "a calculated one from the Materials Project"}, "values": {"r²SCAN_gap_without_the_coupling_eV": 0.86, "r²SCAN_gap_with_the_coupling_eV": 0.73, "valence_top_at": "zone-boundary point k = (1, 0, 0)", "conduction_bottom_at": "Γ", "valence_spin_splitting_meV": 0, "valence_spin_splitting_coefficient_α_eV_Å": 0, "conduction_spin_splitting_meV": 0, "conduction_spin_splitting_coefficient_α_eV_Å": 0}, "ground_state": {"method": "r²SCAN", "program": "dft", "energy_above_hull_meV_per_atom": 0, "magnetic_order": "none"}, "notes_on_the_results": {"notes": ["Without the coupling, neither edge is a threefold level that lies clear of the other bands, so no split-off energy is given.", "The remaining notes are on the crystal's structure and ground state.", "At its size, the gap in r²SCAN is typically 20 to 40% too narrow, by our tests, and can be under half the real one."]}, "run_times": {"this_property": ["r²SCAN+SOC single point with band energies (18 atoms, 40 k-points, with a search for the band edges over many further k-points): 30 s on 16 vCPUs (AMD EPYC)."]}}